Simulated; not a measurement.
{"formula": "KClF6", "space_group": "R-3", "property": "elastic stiffness", "method": {"name": "r²SCAN, from the stresses under strains of about 1% with the atoms relaxed, at 0 K", "program": "dft", "known_error": "In our tests of r²SCAN on semiconductors and insulators without moments, the bulk modulus was typically 6% from the measured one (167 crystals), and the shear modulus 4%, mostly too high (57)."}, "notes": ["The constants are the independent ones, in Voigt's notation, with x along a and y in the plane of a and b.", "The first three moduli are a polycrystal's, as Hill's means of Reuss's and Voigt's bounds, and they give the sound speeds and the Debye temperature. The hydrostatic bulk modulus is a single crystal's, in the limit of zero pressure. The minimum conductivity is Cahill's estimate of what vibrations alone would carry in the same solid fully disordered, at high temperature, and isn't the crystal's.", "An elastically stable crystal can still have unstable vibrations.", "The remaining notes are on the crystal's structure and ground state.", "The gap of a halide in r²SCAN is typically 25 to 35% too narrow, by our tests."], "structure": {"cell": {"a": 7.396, "c": 7.11}, "sites": [["K", "3a", 0, 0, 0], ["Cl", "3b", 0, 0, 0.5], ["F", "18f", 0.0651, 0.2205, 0.6488]], "relaxed_in": "r²SCAN", "starting_structure": "a calculated one from the Alexandria database"}, "values": {"bulk_modulus_GPa": 20.0, "shear_modulus_GPa": 10.6, "young_modulus_GPa": 27.0, "poisson_ratio": 0.27, "elastically_stable": true, "elastic_constants_GPa": {"C11": 35.6, "C12": 12.4, "C13": 9.2, "C33": 47.6, "C44": 8.1, "C14": 2.6, "C15": -0.6}, "density_g_per_cm3": 2.79, "hydrostatic_bulk_modulus_GPa": 19.9, "bulk_modulus_bounds_GPa": [19.9, 20.0], "shear_modulus_bounds_GPa": [9.7, 11.4], "universal_anisotropy_index": 0.88, "bulk_over_shear_modulus": 1.89, "young_moduli_along_x_y_z_GPa": [28.9, 28.9, 44.1], "linear_compressibilities_along_x_y_z_per_TPa": [18.2, 18.2, 14.0], "longitudinal_sound_speed_km_per_s": 3.5, "transverse_sound_speed_km_per_s": 1.95, "mean_sound_speed_km_per_s": 2.17, "debye_temperature_K": 268, "minimum_lattice_thermal_conductivity_W_per_m_K": 0.71}, "ground_state": {"method": "r²SCAN", "program": "dft", "energy_above_hull_meV_per_atom": 0, "magnetic_order": "none"}, "run_times": {"this_property": ["r²SCAN relaxation in a fixed cell for the elastic constants, 4 runs (8 atoms, 160 k-points, 4 steps): 10 to 17 s each on 16 vCPUs (Intel Xeon), summing to 52 s.", "r²SCAN relaxation in a fixed cell for the elastic constants (8 atoms, 160 k-points, 1 step): 6 s on 4 vCPUs (Intel Xeon).", "Together these used 14 vCPU-minutes."]}}